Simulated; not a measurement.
{"formula": "ScCo4Ge2", "space_group": "P4_2/mnm", "property": "magnetocrystalline anisotropy and orbital moments", "method": {"name": "r²SCAN with spin–orbit coupling, in the projected form, by second variation, summed by tetrahedra, without the spins' canting", "program": "dft", "known_error": "On 20 ferromagnetic metals in our tests, given their measured structures and orders, it had the measured easy direction for 16 and the anisotropy constant within a factor of two for 10, but another order can reverse its sign. r²SCAN has no unique form for spins that can tilt. On 60 random magnets with small cells, in the DFT code but with smearing, older PAW data and coarser k-meshes, the spin–orbit part in its multicollinear form, which we trust less, differed from the projected form's by a median of 21%, and had the other sign for 6."}, "notes": ["The anisotropy field is 2K/M, the magnetic hardness is √(K/μ₀M²), and the bound on the energy product is for a coercivity as large as that field.", "The anisotropy is for 0 K, and includes the dipolar energy. We haven't tested the orbital moments against measurements.", "The remaining notes are on the crystal's structure and ground state.", "r²SCAN puts the magnetic metals Cr, Fe and Co too low in energy beside many of their compounds, so one that has been made can seem unstable, most of all where that element is among its competing phases.", "r²SCAN can give a metal moments that are too large, or that the real one lacks, and can choose the wrong order."], "values": {"anisotropy_constant_MJ_per_m3": 1.56, "anisotropy_energy_meV_per_magnetic_atom": 0.23, "easy_axis": "c", "direction_is_clear_of_the_k_point_error": true, "anisotropy_field_T": 5.0, "magnetic_hardness_parameter": 1.79, "bound_on_the_energy_product_kJ_per_m3": 122, "spin_magnetisation_T": 0.78, "orbital_moments_μB": {"spins along c": {"Sc": -0.019, "Co": 0.084}, "spins along a": {"Sc": -0.01, "Co": 0.064}}}, "structure": {"cell": {"a": 6.918, "c": 3.911}, "sites": [["Sc", "2a", 0, 0, 0], ["Co", "8i", 0.1433, 0.5988, 0], ["Ge", "4f", 0.2879, 0.2879, 0]], "relaxed_in": "r²SCAN", "starting_structure": "a calculated one from the Alexandria database"}, "ground_state": {"method": "r²SCAN", "program": "dft", "energy_above_hull_meV_per_atom": 49, "magnetic_order": "ferromagnetic"}, "notes_on_the_results": {"notes": ["Spin–orbit coupling is added to the collinear state by second variation. In r²SCAN the spin moments within atomic spheres are Co 1.69 μB.", "The easy axis is c. Spins at right angles to it, along a, cost 0.227 meV per magnetic atom more, so K = 1.56 MJ/m³, to within about 0.02 from the k-points and how they are summed.", "In meV per magnetic atom, the energy along a less that along c is made of +0.222 from spin–orbit coupling in second variation with smearing, +0.001 from removing the smearing and +0.005 from the dipolar fields between the atoms (without a sample's shape). Half the change in each element's spin–orbit energy is Sc +0.001, Co +0.219, Ge +0.000. That splits what two elements cause together equally between them, and would add up to the first part if second order were exact.", "Orbital moments are means over a site's atoms, projected on orthogonalised (Löwdin) atomic orbitals, in second variation, and positive where parallel to the atom's spin.", "The dipolar part is summed over the spin density of the run without spin–orbit coupling. It leaves out each atom's field on itself, taking an atom to be all the points that lie nearest to it.", "In its projected form, r²SCAN sees the spin density only along the direction that is being tested, so a tilt of the spins away from that direction has no exchange field. Symmetry lets the spins cant when they lie along some of these directions. The projected form leaves out the energy of that canting, which can exceed the whole anisotropy, and reverse its sign.", "The finest k-mesh has 2,000 points. The directions' energies are summed on it by tetrahedra, which have no smearing but converge more slowly with the k-mesh. The density, the spin and orbital moments and the elements' shares have a Gaussian smearing of 0.1 eV. The PAW data and the cutoff, of 561 eV, are the defaults of the DFT code."]}, "run_times": {"this_property": ["r²SCAN single point (14 atoms, 250 k-points, spin-polarised): 70 s on 4 vCPUs (Intel Xeon).", "NumPy and SciPy, dipolar sum over the spin density: 17 s on 4 vCPUs (Intel Xeon).", "r²SCAN single point with force-theorem magnetic anisotropy, continued from the converged state (14 atoms, 250 k-points, 2,000-point k-mesh for the non-self-consistent bands, spin-polarised): 12 min on 4 vCPUs (Intel Xeon).", "Together these used 54 vCPU-minutes."]}}